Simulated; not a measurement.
{"formula": "BaTa4O11", "space_group": "P6_322", "property": "band gap", "method": {"name": "HSE06, without phonons or spin–orbit coupling, but for the values that name the coupling", "program": "dft"}, "notes": ["HSE06's band edges were sought on its k-mesh, at points where the ground state's bands lie at or near their edges, and where its own levels pointed to a narrower gap. So a place that symmetry doesn't fix is usually taken from those bands, and is only rough.", "The change that spin–orbit coupling makes to the gap is from HSE06 made self-consistent with it.", "Coordinates of k are in the reciprocal axes of the conventional cell."], "caution": "The crystal's structure or ground state is in some doubt; see the notes after the results.", "values": {"band_gap_eV": 5.01, "gap_type": "indirect", "valence_top_at": "near k = (0, 0, 0.42)", "conduction_bottom_at": "near k = (0.33, 0.33, 0.14)", "least_direct_gap_eV": 5.13, "least_direct_gap_at": "near k = (0.33, 0.33, 0.08)", "band_gap_with_spin_orbit_eV": 4.79, "least_direct_gap_with_spin_orbit_eV": 4.97}, "structure": {"cell": {"a": 6.316, "c": 12.463}, "sites": [["Ba", "2c", "1/3", "2/3", 0.25], ["Ta", "2d", "1/3", "2/3", 0.75], ["Ta", "6g", 0.6459, 0, 0], ["O", "4f", "1/3", "2/3", 0.0327], ["O", "6g", 0.243, 0, 0], ["O", "12i", 0.0713, 0.4349, 0.6523]], "relaxed_in": "r²SCAN", "starting_structure": "a calculated one from the Materials Project"}, "ground_state": {"method": "r²SCAN", "program": "dft", "energy_above_hull_meV_per_atom": 12, "band_gap_eV": 3.98, "band_gap_with_spin_orbit_eV": 3.77, "magnetic_order": "none"}, "notes_on_the_results": {"notes": ["The remaining notes are on the crystal's structure and ground state.", "Another structure of this formula, one built by analogy with a form of PbTa₄O₁₁, in space group R32, lies 11 meV per atom below the crystal."], "on_the_method": {"known_error": "In our tests on 35 oxides of early transition metals to which it gave over 4 eV, HSE06's gap was always wider than the measured one, mostly an edge of absorption, by 1.0 eV on average."}}, "run_times": {"this_property": ["HSE06 single point with band energies, 2 runs (32 atoms, 18 k-points): 66 s (bands at 3 k-points) and 1.7 min (bands at 7 k-points) on 16 vCPUs (AMD EPYC).", "HSE06+SOC single point with band energies (32 atoms, 18 k-points, bands at 3 k-points): 10 min on 16 vCPUs (AMD EPYC).", "Together these used 3.4 vCPU-hours."]}}